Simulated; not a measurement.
{"material": "amorphous SiO₂/largely crystalline HfO₂ with an oxide layer of 75% Po and 25% Ga", "family": "dipole layers between amorphous silica and largely crystalline hafnia", "design": {"dopant": "Po", "codopant": "Ga", "share": 25}, "added_cations_1e14_per_cm2": {"Ga": 1.81, "Po": 5.44}, "method": "Learned potentials made this structure. NEP89 quenched the two films, and PET-MAD relaxed them, and then, with every mass set to 25 u, melted the middle of the stack at 5000 K, held it at 3200 K for 4.5 ps, cooled it to 1400 K in 9 ps and then to 100 K, and relaxed it. r²SCAN at 500 eV (PAW, Γ point, dipole correction) then relaxed it for up to 12 steps, towards 0.12 eV/Å. Atoms tagged 0 stayed where the potentials put them, and those tagged 2 moved as one body. The undoped stacks' and crystalline oxides' values were calculated beforehand in the DFT code, with the same PAW files. A threshold shift is the vacuum step of a blank, which is the same stack with a layer of HfO₂, less this stack's.", "check_against_measurements": "This method missed its check: for six elements, differences between mean shifts were 0.32 V off, where 0.25 was allowed and predicting no change gives 0.44. That supports a large change's direction, and not its size. The other quantities are unchecked. No measured shift was compared for Ga. No measured shift was compared for Po.", "limits": "There is no silicon channel, gate metal or fixed charge, and the layer was put at the interface by hand. The potentials have no explicit long-range electrostatics. PET-MAD's energies favour large dipoles more than r²SCAN's do, so it probably exaggerates differences between layers. The slab's free faces can set its gap. The melt's height is fixed by an assumed volume for each oxide, which the added thickness mostly repeats.", "note": "This is one small glass. Its step scatters from glass to glass by 0.6 to 1.2 V, depending on the layer, so only the mean of many is a prediction. A state's shares are as the DFT code divides it among the atoms, and another division would give other shares.", "zero_of_the_shifts": "The blank only adds HfO₂ to HfO₂, which should shift nothing, yet its vacuum step lies 0.26 ± 0.05 V from that of the stack with no layer, for an unknown cause. So the zero of these shifts is unsure by about that much, and those from the blank were mostly more negative than the measured ones.", "threshold_shift_of_all_cells_V": {"mean": -0.705, "standard_error": 0.066, "cells": 123, "mean_from_the_stack_with_no_layer": -0.446}, "r2SCAN": {"vacuum_step_hafnia_less_silica_eV": -0.229, "slab_gap_eV": 2.416, "highest_filled_state_shares": {"Si": 0.0, "O": 0.94, "Hf": 0.05, "Ga": 0.0, "Po": 0.0}, "lowest_empty_state_shares": {"Si": 0.03, "O": 0.47, "Hf": 0.01, "Ga": 0.01, "Po": 0.48}, "threshold_shift_V": -1.793, "largest_force_left_eV_per_angstrom": 0.223, "dopants": {"Ga": {"effective_coordination_number": 4.13, "oxygen_bond_angstrom": 1.866, "share_of_its_oxygens_on_Si": 0.0, "share_of_its_oxygens_on_Hf": 0.67}, "Po": {"effective_coordination_number": 3.94, "oxygen_bond_angstrom": 2.106, "share_of_its_oxygens_on_Si": 0.36, "share_of_its_oxygens_on_Hf": 0.45}}, "Si_O_Si_bridges": 43, "oxygens_on_one_Si": 10, "O_O_bonds": 0}, "structure_from_the_learned_potentials": {"cell_angstrom": [10.5, 10.5, 29.0], "elements": "Si O O Si O O Si O O O O O O O O O O O Si Si O Si O O O O Si Si O O Si O O Si Si O Si O Si Si O O O O Si Si O O O O O O O Si Si O O O Si Si Si O O Si O O O Si O O O Si O Hf Hf O Hf O O O Hf O O Hf O O O O O O Hf Hf Hf O O O O Hf O Hf Hf O O Hf Hf O O Hf O Hf Hf O Hf O Hf O Hf O O O O O Hf O O Hf O O O Hf O O O O O O O O O O O Hf O Hf O O Ga O O O Po O O Ga Po O Po O O Po O Po O Po O O O", "tags": "11011001011100100110111101100100010001010000011110010010001101101000101011122212211221222112121122221112122112222112111122112212112121122122111211111111111111111111111", "positions_angstrom": [[5.845, 1.635, 12.725], [3.872, 6.705, 9.605], [6.627, 9.704, 5.293], [0.116, 7.077, 13.643], [7.468, 5.126, 15.464], [6.718, 4.893, 7.487], [4.509, 2.993, 8.2], [5.864, 2.944, 9.066], [7.6, 8.615, 7.585], [9.385, 0.408, 12.498], [7.291, 0.407, 19.504], [6.993, 9.477, 9.954], [5.556, 5.339, 5.15], [1.045, 4.351, 5.81], [4.321, 9.948, 9.8], [8.348, 3.036, 8.15], [1.243, 9.675, 5.424], [7.586, 4.529, 10.144], [0.977, 5.984, 10.886], [0.204, 8.68, 6.2], [2.513, 4.494, 16.409], [5.597, 9.626, 10.765], [4.249, 1.905, 12.938], [1.039, 7.266, 9.889], [4.457, 6.346, 7.269], [1.046, 7.836, 17.833], [5.241, 6.828, 10.465], [7.862, 9.688, 6.37], [9.864, 2.401, 6.113], [0.275, 4.789, 10.05], [4.021, 10.445, 8.309], [7.293, 3.114, 5.702], [2.915, 6.08, 5.176], [0.629, 3.247, 9.735], [3.371, 5.82, 8.332], [4.822, 3.277, 6.62], [7.117, 3.914, 8.73], [9.02, 7.714, 9.474], [1.555, 5.878, 6.066], [6.861, 4.483, 11.598], [3.652, 4.265, 8.749], [3.831, 10.454, 5.189], [1.917, 5.953, 7.647], [3.85, 1.557, 8.399], [6.113, 4.17, 6.148], [0.084, 9.858, 12.053], [6.484, 6.998, 9.434], [0.183, 6.232, 12.254], [5.886, 0.265, 11.837], [1.891, 1.73, 6.042], [5.171, 9.845, 7.328], [1.906, 2.819, 10.744], [8.015, 0.734, 6.858], [0.844, 2.901, 6.546], [8.505, 5.116, 14.254], [9.223, 9.119, 5.692], [2.683, 10.059, 7.474], [0.941, 3.118, 8.16], [10.497, 8.378, 9.341], [7.524, 8.193, 9.114], [2.395, 0.167, 5.987], [2.473, 5.577, 11.321], [7.281, 10.366, 16.732], [8.362, 2.306, 6.679], [0.038, 9.541, 10.467], [4.749, 7.971, 5.27], [0.517, 7.113, 5.808], [4.431, 6.442, 5.655], [7.81, 4.984, 12.771], [0.293, 8.938, 7.807], [10.044, 2.245, 10.398], [5.069, 9.499, 5.729], [4.867, 9.432, 18.078], [6.262, 2.246, 19.68], [8.687, 0.718, 17.994], [3.524, 9.213, 22.031], [4.642, 7.465, 22.32], [6.007, 0.462, 23.792], [2.319, 2.248, 18.07], [3.523, 5.718, 22.032], [4.639, 0.464, 22.317], [10.155, 3.896, 20.27], [3.823, 7.177, 16.176], [7.305, 9.207, 23.421], [3.524, 2.216, 22.03], [9.95, 7.311, 19.956], [8.775, 5.711, 22.032], [6.051, 2.208, 21.834], [8.449, 0.458, 23.842], [7.355, 4.004, 20.164], [1.205, 5.848, 19.748], [2.056, 9.212, 23.424], [5.709, 5.934, 15.981], [3.2, 3.966, 23.844], [5.047, 9.894, 14.837], [4.836, 4.068, 20.116], [8.449, 3.956, 23.841], [4.639, 3.966, 22.318], [8.454, 7.46, 23.848], [7.302, 2.207, 23.418], [3.663, 0.659, 18.268], [7.788, 5.684, 18.356], [2.14, 0.187, 19.485], [2.054, 2.214, 23.42], [2.015, 6.538, 16.656], [0.758, 3.964, 23.794], [8.776, 9.207, 22.031], [0.881, 9.104, 19.659], [2.303, 3.749, 13.426], [9.893, 7.459, 22.323], [9.889, 3.959, 22.318], [0.805, 9.202, 21.84], [7.304, 5.708, 23.421], [10.214, 0.529, 20.24], [6.035, 9.224, 19.714], [3.206, 7.466, 23.85], [1.016, 2.119, 19.728], [7.423, 7.993, 19.103], [9.183, 6.613, 14.263], [4.808, 0.521, 20.153], [6.052, 9.206, 21.836], [6.012, 7.46, 23.794], [3.485, 3.959, 18.408], [6.305, 7.905, 15.811], [6.008, 3.962, 23.792], [2.054, 5.714, 23.424], [9.702, 9.499, 18.311], [0.801, 2.208, 21.836], [2.756, 5.858, 18.465], [8.85, 4.026, 18.791], [6.052, 5.709, 21.836], [1.094, 1.586, 14.641], [0.802, 5.708, 21.838], [1.988, 7.596, 20.284], [3.075, 10.168, 16.471], [3.2, 0.465, 23.842], [8.774, 2.207, 22.028], [4.868, 2.288, 18.224], [0.762, 7.459, 23.799], [0.758, 0.464, 23.793], [1.196, 6.847, 14.797], [6.138, 5.688, 19.64], [5.113, 7.4, 20.207], [9.89, 0.458, 22.318], [4.793, 4.909, 14.592], [5.252, 5.21, 17.795], [3.403, 3.83, 14.957], [3.788, 2.139, 15.608], [7.633, 2.531, 18.151], [2.134, 3.92, 19.936], [7.119, 9.896, 14.83], [9.584, 3.868, 14.363], [6.342, 2.977, 11.922], [4.629, 8.801, 16.367], [0.11, 2.809, 15.984], [10.139, 2.304, 18.237], [0.129, 2.094, 12.468], [5.222, 8.162, 11.403], [0.107, 8.634, 13.099], [3.423, 3.817, 11.772], [5.542, 5.492, 11.383], [9.119, 7.418, 18.02], [6.73, 1.358, 14.034], [3.119, 0.595, 14.585], [10.418, 5.385, 18.038], [1.358, 0.406, 12.242], [9.274, 1.346, 16.029]]}, "structure_after_r2SCAN": {"cell_angstrom": [10.5, 10.5, 29.0], "elements": "Si O O Si O O Si O O O O O O O O O O O Si Si O Si O O O O Si Si O O Si O O Si Si O Si O Si Si O O O O Si Si O O O O O O O Si Si O O O Si Si Si O O Si O O O Si O O O Si O Hf Hf O Hf O O O Hf O O Hf O O O O O O Hf Hf Hf O O O O Hf O Hf Hf O O Hf Hf O O Hf O Hf Hf O Hf O Hf O Hf O O O O O Hf O O Hf O O O Hf O O O O O O O O O O O Hf O Hf O O Ga O O O Po O O Ga Po O Po O O Po O Po O Po O O O", "tags": "11011001011100100110111101100100010001010000011110010010001101101000101011122212211221222112121122221112122112222112111122112212112121122122111211111111111111111111111", "positions_angstrom": [[5.401, 1.711, 12.682], [3.727, 6.724, 9.625], [6.627, 9.704, 5.293], [-0.578, 7.312, 13.462], [6.541, 5.48, 15.236], [6.718, 4.893, 7.487], [4.509, 2.993, 8.2], [5.881, 2.918, 9.026], [7.6, 8.615, 7.585], [8.748, 0.664, 12.186], [5.865, 0.668, 19.577], [6.91, 9.498, 10.015], [5.556, 5.339, 5.15], [1.045, 4.351, 5.81], [4.261, 9.909, 9.79], [8.348, 3.036, 8.15], [1.243, 9.675, 5.424], [7.491, 4.525, 10.169], [0.817, 6.193, 10.972], [0.204, 8.68, 6.2], [1.258, 4.811, 16.288], [5.496, 9.634, 10.814], [3.819, 1.986, 12.82], [0.941, 7.514, 10.026], [4.457, 6.346, 7.269], [0.008, 8.356, 17.642], [5.114, 6.874, 10.448], [7.862, 9.688, 6.37], [9.864, 2.401, 6.113], [0.4, 4.972, 9.988], [4.021, 10.445, 8.309], [7.293, 3.114, 5.702], [2.915, 6.08, 5.176], [0.74, 3.403, 9.746], [3.371, 5.82, 8.332], [4.822, 3.277, 6.62], [7.117, 3.914, 8.73], [8.93, 7.73, 9.487], [1.555, 5.878, 6.066], [6.594, 4.452, 11.524], [3.652, 4.265, 8.749], [3.831, 10.454, 5.189], [1.917, 5.953, 7.647], [3.85, 1.557, 8.399], [6.113, 4.17, 6.148], [-0.514, 10.119, 11.864], [6.355, 7.059, 9.411], [-0.267, 6.375, 12.161], [5.619, 0.282, 11.913], [1.891, 1.73, 6.042], [5.171, 9.845, 7.328], [2.11, 3.034, 10.573], [8.015, 0.734, 6.858], [0.844, 2.901, 6.546], [7.81, 5.333, 14.29], [9.223, 9.119, 5.692], [2.683, 10.059, 7.474], [0.941, 3.118, 8.16], [10.367, 8.496, 9.339], [7.438, 8.23, 9.127], [2.395, 0.167, 5.987], [2.245, 5.879, 11.645], [6.001, 10.694, 16.924], [8.362, 2.306, 6.679], [-0.294, 9.794, 10.29], [4.749, 7.971, 5.27], [0.517, 7.113, 5.808], [4.431, 6.442, 5.655], [7.474, 4.904, 12.746], [0.293, 8.938, 7.807], [10.077, 2.531, 10.452], [5.069, 9.499, 5.729], [3.586, 9.716, 18.044], [4.813, 2.529, 19.63], [7.433, 1.001, 18.244], [1.974, 9.509, 21.937], [3.092, 7.76, 22.226], [4.457, 0.757, 23.698], [0.874, 2.444, 17.842], [1.973, 6.014, 21.938], [3.089, 0.759, 22.224], [8.65, 4.263, 20.176], [2.905, 7.471, 16.215], [5.755, 9.503, 23.327], [1.974, 2.511, 21.936], [8.549, 7.581, 19.875], [7.225, 6.006, 21.938], [4.501, 2.503, 21.74], [6.899, 0.753, 23.749], [5.884, 4.375, 20.019], [-0.307, 6.019, 19.693], [0.507, 9.507, 23.331], [4.799, 6.118, 16.08], [1.65, 4.261, 23.75], [4.286, 10.164, 14.846], [3.343, 4.348, 20.034], [6.899, 4.252, 23.748], [3.089, 4.262, 22.224], [6.904, 7.755, 23.755], [5.752, 2.502, 23.324], [2.271, 0.844, 18.224], [6.16, 5.88, 17.916], [0.646, 0.491, 19.402], [0.504, 2.51, 23.326], [1.032, 7.006, 16.608], [-0.792, 4.26, 23.7], [7.226, 9.503, 21.937], [-0.456, 9.238, 19.492], [1.562, 3.668, 13.282], [8.343, 7.755, 22.229], [8.339, 4.254, 22.225], [-0.745, 9.498, 21.747], [5.754, 6.004, 23.327], [8.6, 0.964, 20.049], [4.648, 9.473, 19.703], [1.656, 7.762, 23.757], [-0.413, 2.384, 19.676], [5.938, 7.994, 19.211], [8.492, 6.819, 14.078], [3.333, 0.754, 20.073], [4.503, 9.501, 21.743], [4.462, 7.755, 23.7], [2.074, 4.214, 18.291], [5.429, 8.076, 16.068], [4.458, 4.258, 23.698], [0.504, 6.01, 23.33], [8.272, 9.641, 18.299], [-0.749, 2.503, 21.742], [1.273, 6.081, 18.402], [7.367, 4.352, 18.646], [4.502, 6.005, 21.742], [0.175, 1.641, 14.572], [-0.748, 6.004, 21.744], [0.535, 7.766, 20.216], [2.046, 10.453, 16.286], [1.65, 0.761, 23.748], [7.224, 2.502, 21.934], [3.409, 2.502, 18.195], [-0.787, 7.754, 23.705], [-0.792, 0.759, 23.699], [0.459, 7.248, 14.663], [4.622, 6.0, 19.545], [3.583, 7.699, 20.106], [8.34, 0.754, 22.225], [3.786, 5.163, 14.596], [3.777, 5.371, 17.71], [2.321, 4.171, 14.976], [2.826, 2.479, 15.528], [6.242, 2.74, 18.145], [0.672, 4.115, 19.803], [6.357, 10.263, 15.071], [8.839, 4.149, 14.723], [5.982, 2.979, 11.811], [3.773, 9.081, 16.332], [-0.82, 2.719, 16.118], [8.754, 2.752, 18.167], [-0.515, 2.309, 12.529], [5.128, 8.165, 11.437], [-0.658, 8.833, 12.824], [3.107, 4.032, 12.03], [5.344, 5.494, 11.286], [7.583, 7.658, 17.979], [6.192, 1.591, 14.087], [2.307, 0.894, 14.496], [8.876, 5.759, 18.03], [0.727, 0.667, 12.243], [8.314, 1.223, 16.174]]}, "run_times": ["melt and quench of 2 cells with the learned potential PET-MAD, 64 runs (167 atoms): 2,151 to 11,276 s each on 4 vCPUs (AMD EPYC, Intel Xeon).", "r²SCAN relaxation, 127 runs (167 atoms): 520 to 3,984 s each on 16 vCPUs (AMD EPYC, Intel Xeon).", "HSE06 single point, 4 runs (167 atoms): 663 to 1,108 s each on 16 vCPUs (AMD EPYC, Intel Xeon)."]}